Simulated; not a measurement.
{"property": "binding energies and charge levels of a defect pair", "host": "cubic BN", "formula": "BN", "space_group": "F-43m", "defect": "Mg on a site of B next to S on a site of N", "symbol": "Mg_B–S_N", "method": "The defects' values and the gaps are calculated by DFT, and not measured. The main ones are the hybrid HSE06's, with PBE0's and r²SCAN's beside them where those were obtained. The program is the DFT code, a plane-wave PAW code, at 420 eV, with one mean-value k-point in each supercell. In every functional the cell is held at r²SCAN's lattice, and the host's sites and the distances between them are r²SCAN's. At each charge r²SCAN relaxed many starts in the small cell (sites, bonds made or broken, spins and random moves), and the best of those in the main cell. HSE06 then relaxed the best few at the charges that might be stable, with further starts where a carrier might settle on one atom. PBE0, whose gap is wider, relaxed HSE06's lowest states again. Charged cells have Kumagai and Oba's correction (Phys. Rev. B 89, 195205), by our own code, with the static permittivity. Band edges are the perfect crystal's in the same functional, a hybrid's from a coarse mesh plus r²SCAN's change to a fine one, and they aren't shifted to the measured gap. As a check of the size, r²SCAN's lowest structures were relaxed again in the large cell. There is no spin–orbit coupling, dispersion term or vibrational energy. Each run's spin is collinear and fixed. Open shells with no net spin were tried only on dangling bonds in a covalent crystal, or where some moments had turned over by themselves. Holes on separate anions were mostly tried only with parallel spins, so their net spin is undecided.", "known_error": "Against 60 measured levels of pairs, most of them in Si and none a deep one in an oxide, this method's HSE06 missed by 0.09 eV on average and by at most 0.42, so close levels or spins may be in the wrong order, and 14 of the 60 came out metastable or at or beyond a band's edge. Against 18 measured binding energies HSE06 missed by 0.21 eV on average and by at most 0.74, nearly always binding too strongly. Other functionals' values weren't checked against measurements. Levels in wide-gap oxides and nitrides are probably less sure, since they move with the share of exact exchange. The large cell moved about 95% of r²SCAN's levels and bindings by 0.09 eV or less, though it tends to move a layered host's further. Searching 61 defects again, with three times the random moves, found a lower state in HSE06 for 5 of them, by 0.2 to 0.5 eV, and at 7 of 183 stable charges.", "definitions": "The two parts are nearest neighbours of their kinds of site, and an interstitial lies beside its partner or on an atom beside it. A binding energy is the separate parts' energy less the pair's, so it's positive where they attract. At a fixed charge the parts share it in the cheapest way that their counted states allow, which may leave a hole (h⁺) or an electron (e⁻) to the crystal. At a given Fermi level each has its own stable charge, and electrons come and go at that level. A neutral defect is the lowest of its neutral state and its charged ones with their carriers given to the crystal, at the band's edge or self-trapped. Each charge has the lowest sites, shape and spin that were found for it, so a level may join states on unlike sites. Levels are thermodynamic. Stable charges, structures and unlabelled values are HSE06's. A level at or just beyond an edge is of a localised state, and may lie inside the real gap, above all where HSE06's is too narrow. Another functional's values are for the same charges, from its own valence band, and may lie outside its own gap. They're left out where no such state was obtained in it, or its lowest isn't counted. A state isn't counted if a carrier has over 30% of its weight spread on the far half of the atoms, so shallow, hydrogen-like levels are missing, and such a donor or acceptor shows as charged across the gap. Nor is one in which the host breaks down at an extreme charge, by joining its anions with more holes than the parts bring or by further atoms leaving their sites, though most that have a milder charge's shape do count, as do most pairs with v_O at +2. Such states weren't searched in full. A state's energy is its cell's less the perfect cell's, with its electrons exchanged at the valence band's top and no reservoir for its atoms. Its nearest atoms are in Å from its middle. An atom's moment is the spin in its share of the cell, which can be a neighbour's dangling bond's. A small v is a vacancy.", "notes_with_values_in_HSE06_unless_they_name_another_method": [], "band_gap_eV": {"HSE06": 5.79, "PBE0": 6.56, "r2SCAN": 5.0}, "binding_energies": {"at_fixed_charge": [{"reaction": "Mg_B(0) + S_N(+1) → Mg_B–S_N(+1)", "binding_eV": {"HSE06": -0.22, "PBE0": -0.23, "r2SCAN": -0.22, "r2SCAN_in_the_large_cell": -0.18}}, {"reaction": "Mg_B(-1) + S_N(+1) → Mg_B–S_N(0)", "binding_eV": {"HSE06": 0.11, "PBE0": 0.11, "r2SCAN": 0.11, "r2SCAN_in_the_large_cell": 0.13}}], "by_fermi_level_in_HSE06": [{"fermi_level": "the valence band's top", "reaction": "Mg_B(+1) + S_N(+1) + e⁻ → Mg_B–S_N(+1)", "binding_eV": {"HSE06": -0.29}}, {"fermi_level": "mid-gap", "reaction": "Mg_B(-1) + S_N(+1) → Mg_B–S_N(0)", "binding_eV": {"HSE06": 0.11}}, {"fermi_level": "the conduction band's bottom", "reaction": "Mg_B(-1) + S_N(+1) → Mg_B–S_N(0)", "binding_eV": {"HSE06": 0.11}}], "between_neutral_defects_in_HSE06": {"binding_eV": {"HSE06": 5.28}, "with_their_carriers_in_the_crystal": ["S_N(+1)"]}, "further_apart_in_r2SCAN": {"charge": 0, "about": "Some pairings beyond nearest neighbours, on the nearest pair's kinds of site, each relaxed once at its spin, with no search. A negative energy means that it's bound more strongly.", "pairings": [{"sites_apart_Å": 2.99, "energy_above_the_nearest_pair_eV": {"r2SCAN": -0.76}}]}}, "stable_charges_in_HSE06": [1, 0], "charge_transition_levels": [{"transition": "(+1/0)", "above_valence_band_eV": {"HSE06": 0.29, "PBE0": 0.63, "r2SCAN": 0.05, "r2SCAN_in_the_large_cell": 0.03}, "below_conduction_band_in_HSE06_eV": 5.5}], "parts_alone": {"Mg_B": {"stable_charges_in_HSE06": [1, 0, -1], "charge_transition_levels": [{"transition": "(+1/0)", "above_valence_band_eV": {"HSE06": 0.07, "PBE0": 0.39, "r2SCAN": -0.09, "r2SCAN_in_the_large_cell": -0.07}, "below_conduction_band_in_HSE06_eV": 5.72}, {"transition": "(0/-1)", "above_valence_band_eV": {"HSE06": 0.62, "PBE0": 0.96, "r2SCAN": 0.38, "r2SCAN_in_the_large_cell": 0.35}, "below_conduction_band_in_HSE06_eV": 5.18}]}, "S_N": {"stable_charges_in_HSE06": [1], "charge_transition_levels": [], "levels_at_or_just_beyond_an_edge_in_HSE06": [{"transition": "(+1/-1)", "above_valence_band_eV": {"HSE06": 5.89, "PBE0": 6.27, "r2SCAN": 5.27, "r2SCAN_in_the_large_cell": 5.28}, "below_conduction_band_in_HSE06_eV": -0.09, "below_conduction_band_in_PBE0_eV": 0.29}]}}, "states": [{"method": "HSE06", "charge": 3, "stable_for_fermi_levels_eV": null, "net_spin_μB": 3, "structure": "One S lies on a 4-fold site of N, with 3 B at 1.82 Å and 1 Mg at 2.24 Å. One Mg lies 0.81 Å from a 4-fold site of B, with 6 N at 1.85 to 2.32 Å, 3 B at 2.09 Å and 1 S at 2.24 Å. Those two atoms are 2.24 Å apart. Its largest moments, in μB, are 0.57 on N, 0.50 on N, 0.49 on N and 0.19 on S.", "energy_eV": {"HSE06": -2275.058}, "of_which_Kumagai_Oba_correction_eV": 2.535}, {"method": "HSE06", "charge": 2, "stable_for_fermi_levels_eV": null, "net_spin_μB": 2, "structure": "One Mg lies 0.78 Å from a 4-fold site of B, with 6 N at 1.80 to 2.34 Å, 3 B at 2.10 to 2.11 Å and 1 S at 2.23 Å. One S lies on a 4-fold site of N, with 3 B at 1.79 to 1.82 Å and 1 Mg at 2.23 Å. Those two atoms are 2.23 Å apart. Its largest moments, in μB, are 0.50 on N, 0.50 on N and 0.17 on S.", "energy_eV": {"HSE06": -2275.98}, "of_which_Kumagai_Oba_correction_eV": 1.225}, {"method": "HSE06", "charge": 1, "stable_for_fermi_levels_eV": [0.0, 0.29], "net_spin_μB": 1, "structure": "One Mg lies 0.78 Å from a 4-fold site of B, with 6 N at 1.80 to 2.33 Å, 3 B at 2.09 Å and 1 S at 2.24 Å. One S lies on a 4-fold site of N, with 3 B at 1.80 Å and 1 Mg at 2.24 Å. Those two atoms are 2.24 Å apart. Its largest moments, in μB, are 0.24 on S, 0.17 on N, 0.15 on N and 0.10 on N.", "energy_eV": {"HSE06": -2276.237}, "of_which_Kumagai_Oba_correction_eV": 0.381, "nearest_atoms": ["Mg -0.65 0.64 0.65", "S 0.65 -0.64 -0.65", "N -1.25 -0.94 1.25", "B 1.71 0.34 -1.71", "N -1.25 1.25 -0.94", "B 1.71 -1.71 0.34", "N 0.94 1.24 1.25", "B -0.34 -1.71 -1.71", "B -0.11 2.07 2.07", "B -2.08 2.07 0.11", "B -2.08 0.10 2.07"], "next_state_found": {"method": "HSE06", "higher_by_eV": {"HSE06": 0.09}, "net_spin_μB": 1, "structure": "One Mg lies 0.80 Å from a 4-fold site of B, with 6 N at 1.80 to 2.31 Å, 3 B at 2.08 Å and 1 S at 2.24 Å. One S lies on a 4-fold site of N, with 3 B at 1.81 Å and 1 Mg at 2.24 Å. Those two atoms are 2.24 Å apart. Its largest moments, in μB, are 0.27 on S, 0.15 on N, 0.15 on N and 0.14 on N."}}, {"method": "HSE06", "charge": 0, "stable_for_fermi_levels_eV": [0.29, 5.79], "net_spin_μB": 0, "structure": "One Mg lies 0.64 Å from a 4-fold site of B, with 6 N at 1.79 to 2.45 Å, 1 S at 2.16 Å and 3 B at 2.17 Å. One S lies on a 4-fold site of N, with 3 B at 1.78 Å and 1 Mg at 2.16 Å. Those two atoms are 2.16 Å apart.", "energy_eV": {"HSE06": -2275.947}, "of_which_Kumagai_Oba_correction_eV": 0, "nearest_atoms": ["Mg 0.62 0.62 -0.62", "S -0.62 -0.62 0.62", "B 0.38 -1.66 1.66", "B -1.66 -1.66 -0.38", "B -1.66 0.38 1.66", "N -0.86 1.33 -1.33", "N 1.33 1.33 0.86", "N 1.33 -0.86 -1.33", "B 2.13 2.12 -0.17", "B 0.17 2.12 -2.12", "B 2.13 0.17 -2.12"]}], "search": {"charges_tried": [-2, -1, 0, 1, 2, 3, 4], "r2SCAN_relaxations_in_the_small_cell": 308, "r2SCAN_relaxations_in_the_main_cell": 20, "HSE06_relaxations": 14}, "host_crystal": {"lattice": "relaxed in r²SCAN", "primitive_cell_Å": ["1.8048 -1.8048 0.0000", "-1.8048 0.0000 -1.8048", "1.8048 1.8048 0.0000"], "atoms_Å": ["B 0.0000 0.0000 0.0000", "N 0.9024 -0.9024 -0.9024"], "static_permittivity_in_r2SCAN_xx_yy_zz": [6.9, 6.9, 6.9], "supercells": {"small": {"atoms": 96, "nearest_image_Å": 8.8}, "main": {"atoms": 216, "nearest_image_Å": 10.8, "matrix": [[-3, 0, 3], [-3, 0, -3], [-3, -6, -3]], "k_point": [0.23, -0.23, -0.25]}, "large": {"atoms": 512, "nearest_image_Å": 14.4}}}, "run_times": ["search of many r²SCAN relaxations, four at a time, in the small cell, 11 runs (96 atoms): 222 to 844 s each on 16 vCPUs (AMD EPYC, Intel Xeon).", "r²SCAN relaxation, in the main cell, 22 runs: 24 to 111 s each on 8 vCPUs (AMD EPYC).", "HSE06 band edges, in the primitive cell (2 atoms): 5 s on 32 vCPUs (AMD EPYC).", "r²SCAN band edges, in the primitive cell, 2 runs (2 atoms): 6 to 28 s each on 32 vCPUs (AMD EPYC).", "HSE06 relaxation, in the main cell, 15 runs: 4 to 13 s each on one H100.", "r²SCAN relaxation, in the large cell, 3 runs: 4 to 8 s each on one H100.", "PBE0 relaxation, in the main cell, 3 runs: 4 to 8 s each on one H100.", "PBE0 band edges, in the primitive cell (2 atoms): 5 s on 32 vCPUs (AMD EPYC)."]}